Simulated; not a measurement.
{"material": "amorphous SiO₂/largely crystalline HfO₂ with an oxide layer of 75% Sc and 25% Zr", "family": "dipole layers between amorphous silica and largely crystalline hafnia", "design": {"dopant": "Sc", "codopant": "Zr", "share": 25}, "added_cations_1e14_per_cm2": {"Sc": 5.44, "Zr": 1.81}, "method": "Learned potentials made this structure. NEP89 quenched the two films, and PET-MAD relaxed them, and then, with every mass set to 25 u, melted the middle of the stack at 5000 K, held it at 3200 K for 4.5 ps, cooled it to 1400 K in 9 ps and then to 100 K, and relaxed it. r²SCAN at 500 eV (PAW, Γ point, dipole correction) then relaxed it for up to 12 steps, towards 0.12 eV/Å. Atoms tagged 0 stayed where the potentials put them, and those tagged 2 moved as one body. The undoped stacks' and crystalline oxides' values were calculated beforehand in the DFT code, with the same PAW files. A threshold shift is the vacuum step of a blank, which is the same stack with a layer of HfO₂, less this stack's.", "check_against_measurements": "This method missed its check: for six elements, differences between mean shifts were 0.32 V off, where 0.25 was allowed and predicting no change gives 0.44. That supports a large change's direction, and not its size. The other quantities are unchecked. Measured with Sc alone, in other stacks: −0.05 V for a whole film of its oxide, with fixed charge taken out (Adachi et al., ECS Transactions 11(4), 157, 2007). No measured shift was compared for Zr.", "limits": "There is no silicon channel, gate metal or fixed charge, and the layer was put at the interface by hand. The potentials have no explicit long-range electrostatics. PET-MAD's energies favour large dipoles more than r²SCAN's do, so it probably exaggerates differences between layers. The slab's free faces can set its gap. The melt's height is fixed by an assumed volume for each oxide, which the added thickness mostly repeats.", "note": "This is one small glass. Its step scatters from glass to glass by 0.6 to 1.2 V, depending on the layer, so only the mean of many is a prediction. A state's shares are as the DFT code divides it among the atoms, and another division would give other shares.", "zero_of_the_shifts": "The blank only adds HfO₂ to HfO₂, which should shift nothing, yet its vacuum step lies 0.26 ± 0.05 V from that of the stack with no layer, for an unknown cause. So the zero of these shifts is unsure by about that much, and those from the blank were mostly more negative than the measured ones. This layer's mean shift is negative from the blank and positive from the stack with no layer, so the calculation doesn't show which way it moves a threshold.", "threshold_shift_of_all_cells_V": {"mean": -0.124, "standard_error": 0.065, "cells": 127, "mean_from_the_stack_with_no_layer": 0.14}, "r2SCAN": {"vacuum_step_hafnia_less_silica_eV": -2.21, "slab_gap_eV": 3.907, "highest_filled_state_shares": {"O": 0.95, "Si": 0.03, "Hf": 0.0, "Zr": 0.0, "Sc": 0.02}, "lowest_empty_state_shares": {"O": 0.39, "Si": 0.0, "Hf": 0.6, "Zr": 0.0, "Sc": 0.01}, "threshold_shift_V": 0.592, "largest_force_left_eV_per_angstrom": 0.103, "dopants": {"Sc": {"effective_coordination_number": 4.7, "oxygen_bond_angstrom": 2.04, "share_of_its_oxygens_on_Si": 0.28, "share_of_its_oxygens_on_Hf": 0.6}, "Zr": {"effective_coordination_number": 5.44, "oxygen_bond_angstrom": 2.099, "share_of_its_oxygens_on_Si": 0.36, "share_of_its_oxygens_on_Hf": 0.45}}, "Si_O_Si_bridges": 43, "oxygens_on_one_Si": 10, "O_O_bonds": 0}, "structure_from_the_learned_potentials": {"cell_angstrom": [10.5, 10.5, 29.0], "elements": "O O O O Si O Si O O O O O Si O O Si Si Si O Si Si O O O Si O Si O O Si O O O Si O O O O O Si Si O O Si O O O O O Si Si O O O O O O Si Si O Si O O O Si Si O O Si O O Si O O Hf Hf O O O O O O O O O Hf Hf O Hf O Hf Hf Hf Hf O O Hf O Hf O O O O O O O O Hf Hf O Hf Hf Hf O O O Hf O O O O O O Hf O Hf O O O O O O Hf Hf O O O Hf O O O O Hf Hf O O O O Zr Zr Sc Sc O O O O O Sc Sc Sc O Sc O O O", "tags": "101100001101111010111001000011101101111100010001011101000000111001010010112112121122211212111222212212111212222211222221211211111212212111122212111111111111111111111", "positions_angstrom": [[3.928, 7.475, 10.756], [8.443, 6.073, 7.952], [6.626, 5.771, 12.287], [4.449, 9.833, 11.391], [9.724, 2.888, 8.433], [2.887, 0.908, 8.137], [4.263, 3.494, 7.105], [10.034, 6.24, 5.942], [0.81, 9.394, 10.184], [3.348, 1.583, 13.203], [4.219, 4.968, 6.438], [9.456, 6.509, 10.53], [3.698, 1.741, 9.307], [5.074, 5.139, 10.24], [0.739, 5.963, 12.383], [7.697, 0.242, 5.963], [2.231, 1.955, 12.082], [8.454, 5.959, 6.318], [6.386, 0.727, 12.225], [2.072, 5.064, 12.155], [6.452, 4.813, 11.033], [3.634, 6.554, 8.3], [2.22, 6.694, 6.136], [8.846, 1.891, 12.54], [1.938, 1.7, 7.051], [7.77, 4.581, 5.728], [6.352, 8.117, 6.222], [4.83, 7.526, 6.078], [7.536, 4.891, 9.843], [5.739, 0.158, 10.891], [9.305, 4.283, 11.831], [3.028, 2.708, 6.349], [8.919, 8.793, 9.076], [8.922, 5.517, 9.354], [8.655, 2.882, 7.245], [9.066, 2.265, 9.863], [4.286, 7.995, 13.406], [3.514, 8.539, 16.214], [2.754, 1.806, 10.594], [8.569, 2.905, 11.309], [7.491, 9.409, 8.606], [9.236, 10.458, 5.519], [0.541, 7.594, 8.036], [0.894, 9.715, 11.767], [6.641, 9.567, 5.49], [3.904, 3.24, 8.697], [10.012, 4.357, 9.068], [6.763, 9.781, 9.988], [6.643, 8.289, 7.805], [3.809, 6.114, 9.91], [3.799, 1.745, 14.742], [2.205, 8.934, 12.28], [7.672, 0.173, 7.597], [1.019, 0.834, 12.209], [0.144, 10.117, 7.804], [0.609, 8.67, 5.635], [5.844, 3.1, 6.934], [0.024, 8.908, 8.884], [0.727, 7.261, 6.436], [7.322, 1.73, 5.41], [9.678, 5.852, 12.017], [1.724, 3.468, 12.279], [2.56, 5.326, 10.618], [1.306, 0.767, 5.879], [0.179, 10.134, 6.174], [3.761, 8.52, 11.975], [0.671, 2.4, 7.852], [9.022, 6.628, 13.311], [3.73, 6.478, 6.702], [7.495, 7.1, 5.676], [5.132, 1.196, 9.766], [7.357, 3.101, 6.317], [6.881, 3.867, 14.36], [2.549, 10.296, 18.227], [7.367, 7.018, 23.162], [3.55, 1.668, 18.384], [3.553, 3.286, 15.265], [8.515, 1.769, 23.589], [7.364, 5.359, 19.18], [8.841, 3.52, 21.776], [5.105, 0.192, 18.003], [0.222, 9.959, 17.553], [3.265, 5.265, 23.587], [0.868, 3.516, 21.584], [0.828, 8.768, 23.542], [0.901, 0.102, 19.483], [1.81, 9.679, 16.14], [8.516, 8.767, 23.59], [6.17, 3.548, 19.335], [6.116, 3.521, 21.577], [8.757, 5.202, 17.723], [6.558, 0.09, 19.335], [0.765, 6.847, 19.49], [7.368, 3.519, 23.163], [3.271, 8.772, 23.586], [6.075, 8.77, 23.531], [4.707, 8.771, 22.056], [10.092, 5.156, 19.914], [9.959, 8.769, 22.067], [3.27, 1.769, 23.585], [2.192, 1.736, 19.853], [3.587, 3.519, 21.768], [8.004, 0.106, 17.807], [5.075, 8.803, 19.951], [9.894, 6.941, 17.96], [3.591, 7.019, 21.776], [2.01, 5.069, 19.422], [4.706, 1.771, 22.056], [7.37, 0.018, 23.163], [0.826, 1.77, 23.544], [9.958, 1.77, 22.068], [2.12, 3.517, 23.166], [9.025, 8.87, 17.598], [10.446, 8.778, 19.913], [8.84, 7.022, 21.771], [6.07, 5.27, 23.534], [2.12, 7.019, 23.167], [6.117, 7.017, 21.575], [0.869, 7.022, 21.582], [1.38, 7.799, 15.09], [3.59, 0.022, 21.769], [2.73, 5.577, 16.486], [2.526, 7.466, 18.739], [2.125, 0.018, 23.168], [8.165, 5.762, 16.011], [6.268, 7.06, 19.538], [9.897, 3.535, 17.721], [10.162, 1.648, 19.82], [4.885, 1.904, 19.918], [0.823, 5.273, 23.535], [2.959, 5.528, 13.422], [8.513, 5.272, 23.586], [4.704, 5.268, 22.058], [3.552, 5.642, 18.31], [6.074, 1.772, 23.53], [7.542, 8.535, 19.065], [7.097, 3.541, 17.306], [0.795, 3.377, 19.37], [7.375, 1.955, 19.351], [8.843, 0.019, 21.777], [0.869, 0.018, 21.587], [6.118, 0.018, 21.577], [10.131, 8.229, 14.259], [9.954, 5.272, 22.062], [2.977, 0.795, 15.755], [4.903, 5.3, 19.952], [4.598, 3.626, 17.911], [1.979, 2.886, 17.704], [3.49, 6.867, 14.865], [5.556, 3.855, 15.829], [8.435, 1.984, 17.212], [1.727, 3.815, 15.961], [5.411, 1.768, 14.981], [0.555, 2.85, 14.849], [10.083, 9.166, 12.503], [8.397, 1.55, 15.249], [5.067, 7.011, 17.96], [4.05, 8.838, 18.129], [7.182, 5.844, 14.195], [10.077, 1.4, 14.114], [5.286, 5.789, 15.268], [7.035, 1.925, 13.618], [8.812, 8.537, 15.694], [0.409, 10.168, 14.808], [6.923, 3.246, 11.5]]}, "structure_after_r2SCAN": {"cell_angstrom": [10.5, 10.5, 29.0], "elements": "O O O O Si O Si O O O O O Si O O Si Si Si O Si Si O O O Si O Si O O Si O O O Si O O O O O Si Si O O Si O O O O O Si Si O O O O O O Si Si O Si O O O Si Si O O Si O O Si O O Hf Hf O O O O O O O O O Hf Hf O Hf O Hf Hf Hf Hf O O Hf O Hf O O O O O O O O Hf Hf O Hf Hf Hf O O O Hf O O O O O O Hf O Hf O O O O O O Hf Hf O O O Hf O O O O Hf Hf O O O O Zr Zr Sc Sc O O O O O Sc Sc Sc O Sc O O O", "tags": "101100001101111010111001000011101101111100010001011101000000111001010010112112121122211212111222212212111212222211222221211211111212212111122212111111111111111111111", "positions_angstrom": [[3.698, 7.282, 10.791], [8.443, 6.073, 7.952], [6.637, 5.578, 12.183], [4.326, 9.66, 11.197], [9.724, 2.888, 8.433], [2.887, 0.908, 8.137], [4.263, 3.494, 7.105], [10.034, 6.24, 5.942], [0.901, 9.307, 10.145], [3.232, 1.278, 13.146], [4.219, 4.968, 6.438], [9.267, 6.4, 10.563], [3.692, 1.732, 9.289], [5.018, 5.066, 10.197], [0.673, 5.789, 12.227], [7.697, 0.242, 5.963], [2.164, 1.805, 12.037], [8.454, 5.959, 6.318], [6.18, 0.546, 12.224], [2.005, 4.895, 11.974], [6.402, 4.648, 10.918], [3.634, 6.554, 8.3], [2.22, 6.694, 6.136], [8.724, 1.659, 12.41], [1.938, 1.7, 7.051], [7.77, 4.581, 5.728], [6.352, 8.117, 6.222], [4.83, 7.526, 6.078], [7.468, 4.72, 9.707], [5.628, 0.038, 10.829], [9.227, 4.082, 11.795], [3.028, 2.708, 6.349], [8.924, 8.813, 9.109], [8.843, 5.441, 9.33], [8.655, 2.882, 7.245], [9.071, 2.179, 9.799], [4.286, 7.88, 13.328], [3.47, 8.266, 15.991], [2.746, 1.737, 10.573], [8.479, 2.733, 11.23], [7.491, 9.409, 8.606], [9.236, 10.458, 5.519], [0.541, 7.594, 8.036], [0.854, 9.591, 11.723], [6.641, 9.567, 5.49], [3.904, 3.24, 8.697], [10.012, 4.357, 9.068], [6.74, 9.732, 9.984], [6.643, 8.289, 7.805], [3.725, 5.99, 9.855], [3.748, 1.495, 14.654], [2.142, 8.844, 12.341], [7.672, 0.173, 7.597], [0.922, 0.716, 12.106], [0.144, 10.117, 7.804], [0.609, 8.67, 5.635], [5.844, 3.1, 6.934], [0.024, 8.908, 8.884], [0.727, 7.261, 6.436], [7.322, 1.73, 5.41], [9.593, 5.642, 11.966], [1.672, 3.319, 12.241], [2.472, 5.1, 10.429], [1.306, 0.767, 5.879], [0.179, 10.134, 6.174], [3.676, 8.399, 11.933], [0.671, 2.4, 7.852], [8.998, 6.357, 13.31], [3.73, 6.478, 6.702], [7.495, 7.1, 5.676], [5.11, 1.145, 9.737], [7.357, 3.101, 6.317], [6.854, 3.608, 14.22], [2.439, 9.837, 18.022], [7.215, 6.528, 22.892], [3.423, 1.226, 18.065], [3.507, 3.068, 15.034], [8.363, 1.278, 23.319], [7.238, 4.866, 19.06], [8.689, 3.029, 21.506], [5.0, -0.287, 17.764], [0.109, 9.529, 17.322], [3.113, 4.774, 23.317], [0.715, 3.025, 21.314], [0.676, 8.277, 23.272], [0.759, -0.353, 19.228], [1.749, 9.364, 15.962], [8.364, 8.276, 23.32], [6.032, 3.061, 19.103], [5.964, 3.03, 21.307], [8.617, 4.729, 17.6], [6.437, -0.424, 19.079], [0.639, 6.391, 19.231], [7.216, 3.028, 22.893], [3.119, 8.281, 23.316], [5.923, 8.279, 23.261], [4.555, 8.28, 21.786], [9.934, 4.689, 19.642], [9.807, 8.278, 21.797], [3.118, 1.278, 23.315], [2.028, 1.294, 19.523], [3.434, 3.028, 21.498], [7.92, -0.387, 17.628], [4.957, 8.314, 19.704], [9.813, 6.454, 17.691], [3.439, 6.528, 21.506], [1.862, 4.643, 19.237], [4.554, 1.28, 21.786], [7.218, -0.473, 22.893], [0.674, 1.279, 23.274], [9.806, 1.279, 21.798], [1.968, 3.026, 22.896], [8.935, 8.383, 17.391], [10.271, 8.307, 19.638], [8.688, 6.531, 21.501], [5.918, 4.779, 23.264], [1.968, 6.528, 22.897], [5.965, 6.526, 21.305], [0.717, 6.531, 21.312], [1.296, 7.525, 14.97], [3.438, -0.469, 21.499], [2.615, 5.276, 16.243], [2.396, 7.022, 18.511], [1.973, -0.472, 22.898], [7.828, 5.463, 16.029], [6.12, 6.56, 19.273], [9.779, 3.067, 17.494], [10.013, 1.183, 19.55], [4.711, 1.448, 19.641], [0.671, 4.782, 23.265], [2.954, 5.397, 13.168], [8.361, 4.781, 23.316], [4.552, 4.778, 21.788], [3.389, 5.162, 18.078], [5.922, 1.281, 23.26], [7.404, 8.004, 18.788], [7.031, 3.114, 17.148], [0.676, 2.928, 19.097], [7.223, 1.455, 19.125], [8.691, -0.472, 21.507], [0.717, -0.473, 21.317], [5.966, -0.473, 21.307], [10.1, 8.002, 14.079], [9.802, 4.781, 21.792], [2.961, 0.59, 15.758], [4.744, 4.816, 19.7], [4.513, 3.21, 17.644], [1.933, 2.623, 17.465], [3.474, 6.612, 14.683], [5.523, 3.605, 15.671], [8.335, 1.516, 17.095], [1.661, 3.526, 15.707], [5.353, 1.516, 14.919], [0.497, 2.539, 14.617], [9.998, 9.024, 12.361], [8.343, 1.189, 15.119], [4.906, 6.515, 17.708], [3.926, 8.372, 17.914], [7.117, 5.626, 14.095], [9.995, 1.104, 13.928], [5.199, 5.519, 15.043], [6.986, 1.653, 13.574], [8.743, 8.194, 15.473], [0.389, 9.925, 14.647], [6.842, 3.073, 11.352]]}, "run_times": ["melt and quench of 2 cells with the learned potential PET-MAD, 64 runs (165 atoms): 1,986 to 4,777 s each on 4 vCPUs (AMD EPYC, Intel Xeon).", "r²SCAN relaxation, 128 runs (165 atoms): 116 to 967 s each on 16 vCPUs (AMD EPYC, Intel Xeon).", "HSE06 single point, 4 runs (165 atoms): 430 to 681 s each on 16 vCPUs (AMD EPYC)."]}